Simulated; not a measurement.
{"material": "amorphous Hf₆₆Si₂₅Al₉ oxide", "nominal_atomic_percent": {"Al": 3.05, "Hf": 22.34, "O": 66.16, "Si": 8.46}, "how_its_cells_were_made": "The learned potential PET-MAD-S 1.6 cooled 6 melts of about 100 atoms (starting temperature 4100 to 4500 K) at 91 to 99 K/ps, with its pressure corrected to DFT's, to 45% of their starting temperature, and then to 300 K in a few ps. VASP, in r²SCAN+rVV10 without spin, then relaxed each glass's atoms and volume at 0 K. Springs kept the hot anions from pairing. So fast a quench leaves more disorder than a real glass has, and the composition may really crystallise or unmix.", "cell": "Number 3 of 6. One cell's values scatter about the glass's.", "atoms_in_the_cell": {"Al": 4, "Hf": 22, "O": 66, "Si": 8}, "structure": {"method": "A learned potential's quench, last relaxed in r²SCAN+rVV10 by our DFT code.", "cubic_cell_side_angstrom": 10.649, "positions_angstrom": {"Al": [[0.91, 2.22, 10.01], [1.01, 5.15, 10.09], [2.86, 6.48, 5.6], [3.95, 3.48, 4.2]], "Hf": [[4.9, 5.07, 0.92], [9.55, 0.27, 1.01], [1.6, 3.2, 6.99], [0.11, 0.34, 7.93], [6.1, 8.13, 6.18], [0.28, 3.5, 2.43], [1.34, 8.48, 10.41], [4.66, 7.37, 3.37], [5.23, 8.0, 10.04], [6.51, 0.84, 0.65], [8.94, 2.75, 6.41], [5.72, 4.7, 6.05], [3.01, 8.67, 7.56], [10.15, 0.34, 4.21], [10.34, 8.14, 6.07], [7.41, 0.33, 7.96], [1.63, 9.07, 3.1], [8.14, 5.85, 4.11], [8.45, 5.52, 7.65], [8.55, 3.88, 10.39], [6.49, 1.1, 4.91], [9.0, 7.95, 9.57]], "O": [[4.24, 7.85, 5.43], [4.6, 5.87, 9.69], [2.25, 4.67, 8.84], [1.74, 5.02, 5.83], [6.6, 1.77, 2.64], [2.51, 7.14, 3.84], [1.47, 7.53, 1.67], [4.01, 5.12, 4.95], [2.89, 10.5, 6.68], [7.72, 4.16, 3.27], [0.48, 6.78, 9.81], [1.64, 7.74, 6.29], [8.46, 5.86, 9.7], [10.08, 9.01, 0.21], [5.03, 9.76, 0.48], [10.27, 3.61, 4.45], [8.4, 10.09, 3.62], [6.2, 6.25, 4.54], [3.8, 9.19, 2.74], [10.17, 10.12, 6.17], [4.53, 0.58, 4.67], [0.17, 10.17, 2.37], [1.67, 1.88, 8.49], [3.82, 3.45, 0.42], [9.54, 4.33, 1.43], [2.28, 9.94, 0.95], [2.9, 2.39, 5.58], [6.61, 6.34, 7.19], [0.9, 5.31, 3.46], [5.12, 3.97, 2.73], [3.55, 5.85, 2.22], [6.95, 1.92, 6.7], [6.17, 8.75, 3.88], [7.08, 8.2, 9.62], [3.46, 6.5, 7.38], [9.49, 7.24, 7.7], [5.46, 7.05, 1.29], [0.31, 1.84, 6.32], [9.91, 6.21, 5.17], [1.48, 5.01, 1.15], [9.09, 1.47, 7.96], [6.2, 0.82, 9.38], [8.14, 7.99, 5.3], [6.69, 3.94, 0.87], [8.58, 1.53, 4.87], [7.73, 10.1, 1.0], [10.63, 3.71, 9.8], [5.08, 8.64, 7.92], [1.18, 9.31, 8.48], [8.96, 9.72, 8.49], [0.07, 8.66, 4.21], [3.19, 8.2, 9.6], [4.53, 4.16, 7.6], [10.01, 1.73, 2.57], [10.63, 0.77, 10.04], [1.57, 2.27, 0.96], [10.33, 4.35, 6.84], [6.69, 10.09, 6.24], [4.04, 1.13, 1.58], [8.26, 1.89, 0.31], [8.23, 7.37, 2.82], [7.82, 4.53, 5.86], [2.72, 3.03, 2.98], [8.13, 3.72, 8.38], [5.53, 3.0, 4.96], [1.85, 0.2, 4.29]], "Si": [[3.72, 5.29, 8.41], [3.06, 0.71, 5.31], [7.8, 8.62, 3.76], [3.09, 2.5, 1.49], [6.61, 3.38, 2.47], [3.79, 10.16, 1.43], [0.27, 4.95, 5.12], [1.92, 6.11, 2.4]]}}, "density": {"method": "The volume that VASP's r²SCAN+rVV10 gave after the learned potential's quench.", "known_error": "It was 4% from the measured density (root mean square) in 45 oxide glasses and dense films.", "g_per_cm3": 7.31}, "thermal_conductivity": {"method": "Calculated by the harmonic theory of Allen and Feldman, in r²SCAN+rVV10 without spin, by our plane-wave PAW DFT code. That relaxed the cell's atoms again at its volume, to 0.003 eV/Å, and found its force constants by perturbation theory, at 500 eV and Γ. They were interpolated to 4×4×4 wavevectors, with the long-ranged forces of the Born charges. A mode's diffusivity sums its couplings to the others by the heat flux, and we gave that sum's delta function a Gaussian's standard deviation of 1.3 meV, which is four spacings of the lower half of the modes. The modes have Bose–Einstein statistics, and the structure is frozen at every temperature. Anharmonicity, the long free paths of sound waves, any electrons' heat and a film's interfaces are left out.", "known_error": "It usually reads low, and it failed its check on films. For about 55 bulk oxide glasses at room temperature, it gave a median 0.8 of the measured value, and 0.65 to 1.1 for eight in ten. About a quarter of those were measured as diffusivities, which we multiplied by our own heat capacities. For 19 oxide and nitride films the median was 0.8 too, but that range was 0.5 to 1.6, and it predicted the changes between one laboratory's films no better than assuming none. In–Zn and In–Ga–Zn oxides read 0.45 to 0.75, and no oxide of Hf or Zr could be checked. Other temperatures are nearly unchecked, and the cold values can be much lower still, as Si₃N₄'s was at 100 K.", "at_300_k_w_per_m_k": 0.746, "along_x_y_and_z_at_300_k_w_per_m_k": [0.749, 0.742, 0.747], "by_temperature_w_per_m_k": {"100 K": 0.342, "150 K": 0.486, "200 K": 0.598, "250 K": 0.683, "300 K": 0.746, "400 K": 0.828, "500 K": 0.875, "600 K": 0.904}}, "dielectric_response": {"method": "Perturbation theory in r²SCAN+rVV10 by our DFT code, on a shifted 2×2×2 mesh, with the ions' part from the harmonic modes at Γ. One soft mode can dominate that part in a cell.", "known_error": "These weren't themselves checked against measurements. In 356 oxide cells both constants were a median 2% above those of a method in VASP, whose static constant erred by about 25% against measured oxides. That one was 1.6 to 1.8 times too high for five of nine films with much La or Zr, and only 0.4 to 0.6 of the four highest measured constants, those of Nb₂O₅, SrTa₂O₆, LaLuO₃ and a bismuth borate.", "electronic_dielectric_constant": 3.74, "static_dielectric_constant": 14.2, "mean_born_charges_e": {"Al": 3.0, "Hf": 4.84, "O": -2.22, "Si": 3.51}}, "run_times": ["r²SCAN+rVV10 relaxation, perturbation theory with a field and Allen–Feldman sums in our DFT code (100 atoms): 837 s on 16 vCPUs (AMD EPYC)."]}